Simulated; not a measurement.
{"formula": "Mn3N2", "space_group": "I4/mmm", "property": "dilute substitutional solute", "of": {"solute": "Ge"}, "method": {"name": "r²SCAN supercell, relaxed in a fixed cell and corrected for its strain", "program": "dft", "known_error": "In pure non-magnetic metals, plain r²SCAN missed 22 measured heats of solution by 0.13 eV on average and up to 0.5, 32 changes of volume by 0.6 Å³ and up to 3.8, with transition metals' the worst, and 18 bindings with a vacancy by 0.07 eV and up to 0.2, and all three heats at saturation were 0.3 to 0.7 eV too high; no compound was checked; no magnet was checked in this functional."}, "notes": ["One atom of Ge took the place of one of Mn or N in an antiferromagnetic supercell of 100 atoms that repeats every 9.4 Å, and the atoms were relaxed in the fixed cell. Each of three unlike sites was calculated.", "An element's sites are numbered in the order in which the structure lists them.", "The remaining notes are on the crystal's structure and ground state.", "r²SCAN can give a metal moments that are too large, or that the real one lacks, and can choose the wrong order.", "r²SCAN's large moments on Mn made several metals' volumes over 5% too large in our tests."], "values": {"replaces": "Mn", "site": ["Mn", "2a", 0, 0, 0], "heat_of_solution_from_its_element_eV": 2.04, "chemical_potential_of_the_replaced_atom_for_that_heat_from_its_element_eV": -0.29, "heat_of_solution_at_saturation_eV": 2.14, "change_of_volume_Å3_per_solute_atom": 3.2}, "structure": {"cell": {"a": 2.962, "c": 12.055}, "sites": [["Mn", "2a", 0, 0, 0], ["Mn", "4e", 0, 0, 0.3335], ["N", "4e", 0, 0, 0.1603]], "relaxed_in": "r²SCAN", "starting_structure": "a calculated one from the Materials Project"}, "ground_state": {"method": "r²SCAN", "program": "dft", "energy_above_hull_meV_per_atom": 0, "magnetic_order": "antiferromagnetic"}, "notes_on_the_results": {"notes": ["Its heat of solution on Mn1 is 2.04 eV, counted from Ge (space group Fd-3m). That is for the growth of the host that favours the solute most, with a chemical potential, counted from the element at 0 K, of −0.29 eV for Mn, in equilibrium with N₂ gas at 1000 K and 1 bar. The heat would be 2.88 eV on Mn2 and 3.25 eV on N, in the growth that favours each. So those differences needn't be site preferences. The Ge prefers the site of Mn1 to that of N by 1.60 eV where the host is grown poorest in Mn, and the site of Mn1 to that of N by 0.96 eV where it is poorest in N. At saturation the heat on Mn1 is 2.14 eV, with chemical potentials, counted from the elements at 0 K, of −0.11 eV for Ge and −0.29 eV for Mn, in equilibrium with N₂ gas at 1000 K and 1 bar and solid Mn₃GeN (structure by analogy). That heat depends on how stable solid Mn₃GeN really is, for which only a predicted structure was used. The higher the heat at saturation, the less dissolves.", "With the Ge on Mn1, relaxing moves the nearest atoms: 2 N by 0.17 Å outwards. The Ge stays on the site, and as nearest neighbours has 2 N at 2.11 Å. By the cell's stress and the host's bulk modulus, each atom of Ge would swell the crystal by 3.2 Å³, or 31% of a mean atom's volume. The Ge itself has next to no moment. The cell has a net moment of 3.67 μB.", "On Mn2 the Ge would change the volume by +1.4 Å³, and has 5 N at 2.05 to 2.11 Å. On N it would change the volume by +17.2 Å³, and has 6 Mn at 2.21 to 2.45 Å.", "No site between the atoms was calculated. Each cell was relaxed again after the Ge had been pushed 0.3 Å off its place, so that no symmetry could hold it. That gained no more than 0.02 eV. A lower form may still have been missed. Zero-point motion and the entropy of vibrations are left out."]}, "run_times": {"this_property": ["Choice of a supercell: 2 s on 16 vCPUs (AMD EPYC).", "r²SCAN single point (10 atoms, 1,440 k-points, spin-polarised): 95 s on 16 vCPUs (AMD EPYC).", "r²SCAN single point, 2 runs (10 atoms, 1,440 k-points, spin-polarised): 5 s each on one H100 GPU.", "r²SCAN single point (100 atoms, 144 k-points, spin-polarised): 8.5 min on 16 vCPUs (AMD EPYC).", "r²SCAN single point, 2 runs (100 atoms, 144 k-points, spin-polarised): 7.4 to 13 min each on 32 vCPUs.", "r²SCAN relaxation in a fixed cell, 9 runs (100 atoms, 18 k-points, spin-polarised): from 1.9 min (5 steps) to 9.6 min (9 steps) on 16 vCPUs (AMD EPYC), summing to 40 min.", "Together these used 24 vCPU-hours and 10 s of an H100.", "Its runs, timed or not, include those on the perfect crystal, but not any shared ones behind its elements' energies and its competing phases."]}}